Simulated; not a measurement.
{"formula": "SrIr12B6", "space_group": "R-3m", "property": "Mössbauer parameters", "of": {"nucleus": "193Ir"}, "method": {"name": "r²SCAN", "program": "dft", "known_error": "These runs use's own PAW data, which differ from the ground state's."}, "notes": ["Spin–orbit coupling is left out, which can move the gradients at and beside Ir. In our tests it moved some heavy elements' by next to nothing, and Bi's in Bi₂Se₃ by over half.", "Where the asymmetry is near 1, the signs and Vzz's axis say little."], "structure": {"cell": {"a": 10.221, "c": 8.201}, "sites": [["Sr", "3a", 0, 0, 0], ["Ir", "18g", 0.3649, 0, 0.5], ["Ir", "18h", 0.0882, 0.9118, 0.3614], ["B", "18h", 0.1454, 0.8546, 0.6262]], "relaxed_in": "r²SCAN", "starting_structure": "a calculated one from the Alexandria database"}, "values": {"sites": {"Ir1": {"isomer_shift_mm_per_s": -0.26, "quadrupole_splitting_mm_per_s": -2.48, "Vzz_1e21_V_per_m2": -14.1, "asymmetry": 0.94, "Vzz_axis": "at 40° to its shortest bond (to B)"}, "Ir2": {"isomer_shift_mm_per_s": -0.43, "quadrupole_splitting_mm_per_s": 1.7, "Vzz_1e21_V_per_m2": 10.5, "asymmetry": 0.52, "Vzz_axis": "at 86° to its shortest bond (to B)"}}, "mean_isomer_shift_mm_per_s": -0.34}, "ground_state": {"method": "r²SCAN", "program": "dft", "energy_above_hull_meV_per_atom": 45, "magnetic_order": "none"}, "notes_on_the_results": {"notes": ["The parameters are for atoms at rest. Velocities are for the γ ray of 73 keV. The splitting has the sign of eQVzz, for the ground level's tabulated quadrupole moment Q of +751 mb (Stone, IAEA, INDC(NDS)-0833, 2021). A site's number counts its element's sites in the structure's order.", "By Löwdin's projections in the DFT code, Ir1's d orbitals hold 7.82 electrons, and dxy + dx²−y² − (dxz + dyz)/2 − dz² is +0.04, with z along the axis of Vzz; Ir2's d orbitals hold 7.84 electrons, and dxy + dx²−y² − (dxz + dyz)/2 − dz² is −0.03, with z along the axis of Vzz. These counts move charge from anions to cations, so they compare only between sites with like neighbours, and to about 0.03 electron. A positive imbalance makes Vzz more positive, but uneven p orbitals, which aren't counted, often outweigh it.", "The isomer shift is against Ir metal, from the density at the nucleus by a straight line that is fitted to the measured shifts of 7 sites. So few sites make the known error itself unsure, and five of them are complex ions, which we calculated in salts of our own choice."]}, "run_times": {"this_property": ["r²SCAN single point with electric field gradients (19 atoms, 800 k-points): 77 s on 4 vCPUs (Intel Xeon).", "r²SCAN single point with electric field gradients on a coarser k-mesh as a check (19 atoms, 350 k-points): 28 s on 4 vCPUs (Intel Xeon).", "r²SCAN single point (19 atoms, 350 k-points): 21 s on 16 vCPUs (Intel Xeon).", "Together these used 13 vCPU-minutes."]}}